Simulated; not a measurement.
{"formula": "YMgRu", "space_group": "P-62m", "property": "plasma frequency and Fermi velocity", "method": {"name": "r²SCAN", "program": "The DFT code and BoltzTraP2 26.3.1", "known_error": "In our tests on 28 metals, its plasma frequencies missed the measured ones by 13% in the median and were mostly too high, most of all in the magnets Fe and FeSn, at 1.7 and 2.6 times the measured."}, "notes": ["BoltzTraP2 interpolated the bands from 629 irreducible k-points. The sums over the Fermi surface are at 300 K, without spin–orbit coupling. The plasma frequency is Drude's, unscreened. All electrons are taken to have one mean free path λ, which isn't calculated. Correlations that make electrons heavier are left out."], "values": {"plasma_frequency_eV": 2.89, "rms_fermi_velocity_1e5_m_per_s": 3.35, "resistivity_times_mean_free_path_1e-16_ohm_m2": 20.5, "lowest_plasma_frequency_eV": 2.74, "highest_plasma_frequency_eV": 3.16, "resistivity_times_mean_free_path_along_best_axis_1e-16_ohm_m2": 17.7, "resistivity_times_mean_free_path_along_worst_axis_1e-16_ohm_m2": 22.2}, "structure": {"cell": {"a": 7.147, "c": 4.124}, "sites": [["Y", "3f", 0.4165, 0, 0], ["Mg", "3g", 0.7592, 0, 0.5], ["Ru", "1a", 0, 0, 0], ["Ru", "2d", "1/3", "2/3", 0.5]], "relaxed_in": "r²SCAN", "starting_structure": "a calculated one from the Open Quantum Materials Database"}, "ground_state": {"method": "r²SCAN", "program": "dft", "energy_above_hull_meV_per_atom": 55, "magnetic_order": "none"}, "notes_on_the_results": {"notes": ["The plasma frequency is 2.74 eV in the ab plane and 3.16 along c, with a root mean square of 2.89. On their own k-mesh, these sums have 0.58 states per eV and atom at the Fermi level.", "The resistivity times λ is 22.2 × 10⁻¹⁶ Ω m² in the ab plane and 17.7 along c, with a harmonic mean of 20.5."]}, "run_times": {"this_property": ["r²SCAN single point with band energies, 2 runs (9 atoms, 360 k-points): 19 s (bands at 48 k-points) and 30 s (bands at 108 k-points) on 4 vCPUs (AMD EPYC).", "r²SCAN single point with band energies, 5 runs (9 atoms, 360 k-points): from 9 s (bands at 252 k-points) to 25 s (bands at 629 k-points) on 16 vCPUs (AMD EPYC), summing to 87 s.", "BoltzTraP2, band interpolation and Boltzmann transport, 4 runs (9 atoms): from 4 s (5 bands, 48 irreducible k-points) to 9 s (6 bands, 629 irreducible k-points) on 4 vCPUs (AMD EPYC), summing to 22 s.", "Together these used 28 vCPU-minutes."]}}